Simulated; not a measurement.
{"property": "capture of carriers at a defect's level", "host": "monoclinic HfO₂", "formula": "HfO2", "space_group": "P2_1/c", "defect": "C on a site of O next to C on a site of O", "symbol": "C_O–C_O", "level": "(-1/-2)", "lies_on": "site 1 of O's 2 kinds (4 Hf at a mean 2.20 Å in the crystal) and site 2 of O's 2 kinds (3 Hf at a mean 2.08 Å in the crystal)", "series": ["Capture at the levels of C_O–C_O in monoclinic HfO₂", "Capture at the (-1/-2) level of C_O in monoclinic HfO₂, alone and with a neighbouring defect"], "method": "Every value is calculated by DFT, and not measured, in our plane-wave PAW DFT code. Each is under its method's name: the screened hybrid HSE06; DD-r²SCAN, which is r²SCAN with a share of 1/ε∞ = 0.22 of unscreened exact exchange; the middle-range hybrid HISS; or plain r²SCAN, whose gap is too narrow. The cell has 144 sites, on r²SCAN's lattice, with one mean-value k-point and smooth cutoffs centred on 510 eV (HSE06 and HISS) and 540 eV (DD-r²SCAN and r²SCAN). Each charge's start came from a search of many sites, shapes and spins in r²SCAN and HSE06, on an earlier build. HSE06 relaxed those starts. To find two states that a downhill path joins, one charge's structure is then given the other charge and relaxed. Each method relaxed both states at those spins, and followed each along the line through the minima, with closed shells kept unpolarised. Lower electronic states were searched for at both minima's structures, and not at the other points. The points take a looser SCF tolerance than the default, which moved a test's energy by under 0.2 meV. Where the carrier leaves its orbital on the defect, the difference of the two curves is extended as a straight line. Levels have Kumagai and Oba's correction (Phys. Rev. B 89, 195205), and count from that method's own band edges. The ions beyond the cell are added, as a second vibration that a point charge displaces, to the relaxation energies, Huang–Rhys factors, light, barriers and cross-sections. Cross-sections follow Alkauskas, Yan and Van de Walle (Phys. Rev. B 90, 075202), on each method's anharmonic curves. All take HSE06's electron–phonon coupling with the bands within 26 meV of the edge, uncorrected for the cell's charge, and a point charge's Sommerfeld factor at HSE06's harmonic mean mass. That analysis is by our own code. There is no spin–orbit coupling, dispersion term, vibrational entropy or narrowing of the gap by vibrations.", "lab_check": {"result": "This kind missed most of the marks that were set before it was compared with measurements. Only its levels passed. The figures are HSE06's, mostly for Si, Ge and GaN, and no gate oxide or silicon nitride was checked.", "levels": "Passed in HSE06 and DD-r²SCAN, and missed in the other two. 55 of 57 were found, and missed by 0.13 eV on average (10% of the gap), and by up to 0.67. DD-r²SCAN's missed by 0.13, HISS's by 0.18 and r²SCAN's by 0.28. Differences within a host missed by 0.14 eV, which is 90% of their mean size, though those over 0.2 eV had the right sign in 93% of pairs. The only three in oxides (Ga₂O₃ and ZnO) were all about 0.4 eV too shallow (34 to 71% of their depth). HSE06's gaps of GaN and AlN are 8% too narrow, and the other hybrids' 5 to 16% too wide. Oxides' gaps may be further off.", "relaxation_energies": "Missed. 20 were too large by 0.17 eV on average (53% of the measured mean), as an offset and not a factor, and the other hybrids' were larger still. In GaN about 0.07 eV of that comes from how the measured ones are defined. Changes within a host were good to 28%, and those over 0.1 eV had the right sign in 96% of pairs. Ten phonon energies were 37% too low, largely as they leave out the ions beyond the cell.", "light": "Missed. All 16 energies were too low, by 0.45 eV on average (17%; DD-r²SCAN's missed by 12% and HISS's by 11%) and by up to 1.3 in ZnO, though changes over 0.2 eV within a host all had the right sign. Ten widths in GaN were within 11% on average, but their order was unreliable.", "cross_sections": "Missed badly. 30 of 44 got a value. The 16 that release under three times their relaxation energy were off by a median factor of 10, and by up to 10⁵. The other 14 were off by a median factor of about 6,000, and by up to 10¹⁰ or more, nearly all too low, as were all 7 at attractive centres.", "barriers": "Missed. The cross-sections' own had a value for only 11, which missed by 0.02 eV on average, or as much as their size. Of the 16 classical barriers on the curves, 8 were under 0.1 eV, and the rest were 0.12 to 2.3 eV. So a high barrier or a small cross-section here doesn't show that the real capture is slow."}, "known_error": "A random sample, of 69 levels of 25 defects, was repeated in HSE06 in a cell about twice as large, at one k-point. In gaps over 2 eV the levels moved by 0.3% of the gap on average, the relaxation energies by 1.5% of their mean and the barriers by 5% of theirs. In narrower gaps those were 1.3%, 7% and 27%, the last mostly in a few cases. Cross-sections typically moved under twofold, but at worst by over 10⁵ (in Ge). By the later, fuller set of those repeats, about one in nine distances between the minima, and one in seven Huang–Rhys factors, moved by 10% or more. Searching 26 crossings in all coordinates changed their barriers by about 20% of their mean, and lowered 5 by over 0.1 eV. In a small cell, VASP's HSE06 repeated 172 sums of the two relaxation energies to 0.3% of their mean in the wider gaps, and to 0.5% in the narrower. In one more it ended in another electronic state, and was 55% higher. A barrier that rests on an extended curve is rough. Searching 61 defects again, with three times the random moves, found a lower state at 7 of their 183 stable charges (4%).", "definitions": "Q is the mass-weighted distance along the straight line from the higher charge's minimum (x = 0) to the lower's (x = 1). A charge's relaxation energy is its energy at the other's structure above its own minimum. Its phonon energy is from the cell's curvature along Q about that minimum, and its Huang–Rhys factor counts the phonons in its relaxation. A barrier on the curves is the least classical energy at which the two states meet, with the carrier at its band's edge. Tunnelling or a crossing off the line can make a real activation energy far lower, and a repulsive centre's field adds to it. Marcus's is (released − λ)²/4λ, for the mean relaxation energy λ, where the two are within twofold. A capture is inverted if it releases more than the final charge's relaxation energy. Light's energies are vertical ones, between the level and that band's edge. They're given where they lie in the gap and both charges keep the carrier on the defect, and don't show that it glows. A width is at half height, for a Gaussian. It takes one vibration along the line for all those in the cell, and so is narrower than they would give wherever soft and stiff ones both take part. A cross-section is for direct capture by many phonons alone, into one final structure, and is the coefficient over √(3kT/m), with the density-of-states mass. It leaves out capture through excited or hydrogen-like states, other vibrations, Auger capture and light, so a real one can be far larger. The carrier is taken to be in its band, though many oxides trap holes by themselves. A host's atom between the sites, with an empty site beside it, has sometimes just swung aside by about 1 Å, with its bonds whole. A small v is a vacancy.", "notes_with_values_in_HSE06_unless_they_name_another_method": ["In this host HSE06 traps a hole with no defect, about 0.11 eV from its band's edge. So a defect binds one only by as much as its level is deeper than that."], "band_gap_eV": {"HSE06": 5.72, "DD-r²SCAN": 6.58, "HISS": 6.58, "r²SCAN": 4.59}, "level_above_valence_band_eV": {"HSE06": 4.28, "DD-r²SCAN": 4.8, "HISS": 4.99, "r²SCAN": 3.5}, "distance_between_the_minima_u½Å": {"HSE06": 3.28, "DD-r²SCAN": 3.34, "HISS": 3.38, "r²SCAN": 3.15}, "longest_move_of_an_atom_Å": {"HSE06": 0.19, "DD-r²SCAN": 0.2, "HISS": 0.2, "r²SCAN": 0.18}, "part_of_each_relaxation_energy_from_ions_beyond_the_cell_eV": 0.28, "states": [{"charge": -1, "net_spin_μB": 1, "structure_in_HSE06": "One C lies 0.58 Å from a 4-fold site of O, with 1 C at 1.47 Å, 4 Hf at 2.12 to 2.35 Å and 1 O at 2.68 Å. One C lies 0.55 Å from a 3-fold site of O, with 1 C at 1.47 Å, 3 Hf at 2.14 to 2.23 Å and 1 O at 2.72 Å. Those two atoms are 1.47 Å apart.", "relaxation_energy_eV": {"HSE06": 0.94, "DD-r²SCAN": 0.96, "HISS": 1.0, "r²SCAN": 0.88}, "phonon_energy_meV": {"HSE06": 22, "DD-r²SCAN": 23, "HISS": 23, "r²SCAN": 22}, "Huang_Rhys_factor": {"HSE06": 32.0, "DD-r²SCAN": 34.0, "HISS": 35.0, "r²SCAN": 30.0}}, {"charge": -2, "net_spin_μB": 0, "structure_in_HSE06": "One C lies 0.46 Å from a 4-fold site of O, with 1 C at 1.55 Å, 4 Hf at 2.11 to 2.24 Å and 1 O at 2.70 Å. One C lies 0.65 Å from a 3-fold site of O, with 1 C at 1.55 Å, 4 Hf at 2.09 to 2.71 Å and 1 O at 2.67 Å. Those two atoms are 1.55 Å apart.", "relaxation_energy_eV": {"HSE06": 0.88, "DD-r²SCAN": 0.92, "HISS": 0.95, "r²SCAN": 0.82}, "phonon_energy_meV": {"HSE06": 23, "DD-r²SCAN": 23, "HISS": 23, "r²SCAN": 22}, "Huang_Rhys_factor": {"HSE06": 30.0, "DD-r²SCAN": 31.0, "HISS": 32.0, "r²SCAN": 27.0}}], "electron_capture": {"reaction": "C_O–C_O(-1) + e⁻ → C_O–C_O(-2)", "centre": "repulsive", "energy_released_eV": {"HSE06": 1.44, "DD-r²SCAN": 1.78, "HISS": 1.59, "r²SCAN": 1.08}, "barrier_on_the_curves_eV": {"r²SCAN": 0.03}, "Marcus's_barrier_eV": {"HSE06": 0.08, "DD-r²SCAN": 0.19, "HISS": 0.1, "r²SCAN": 0.02}, "emitted_light_eV": {"HSE06": 0.55, "DD-r²SCAN": 0.86, "HISS": 0.64, "r²SCAN": 0.27}, "its_width_at_0_K_eV": {"HSE06": 0.44, "DD-r²SCAN": 0.45, "HISS": 0.45}, "absorbed_light_that_frees_the_carrier_eV": {"HSE06": 2.38, "DD-r²SCAN": 2.74, "HISS": 2.59, "r²SCAN": 1.96}, "direct_multiphonon_cross_section_at_300_K_cm²": {"HSE06": 3.8e-18, "DD-r²SCAN": 1.8e-19, "HISS": 2.1e-18, "r²SCAN": 2.2e-17}, "its_range_among_the_hybrids_in_decades": 1.3, "in_HSE06": {"coupling_eV_per_u½Å": 0.012, "coupling_taken_at": "C_O–C_O(-2)", "Sommerfeld_factor_at_300_K": 0.009, "coefficient_at_300_K_cm³_per_s": 3.5e-11, "cross_section_cm²": {"150 K": 5.1e-19, "450 K": 1.1e-17}, "its_activation_energy_near_300_K_eV": 0.07}}, "hole_capture": {"reaction": "C_O–C_O(-2) + h⁺ → C_O–C_O(-1)", "centre": "attractive", "energy_released_eV": {"HSE06": 4.28, "DD-r²SCAN": 4.8, "HISS": 4.99, "r²SCAN": 3.5}, "barrier_on_the_curves_eV": {"HSE06": "over 2.5", "DD-r²SCAN": "over 2.5", "HISS": "over 2.5"}, "Marcus's_barrier_eV": {"HSE06": "over 2.5", "DD-r²SCAN": "over 2.5", "HISS": "over 2.5", "r²SCAN": 2.08}, "emitted_light_eV": {"HSE06": 3.34, "DD-r²SCAN": 3.84, "HISS": 3.99, "r²SCAN": 2.63}, "its_width_at_0_K_eV": {"HSE06": 0.46, "DD-r²SCAN": 0.47, "HISS": 0.47, "r²SCAN": 0.45}, "absorbed_light_that_frees_the_carrier_eV": {"HSE06": 5.17, "DD-r²SCAN": 5.72, "HISS": 5.94, "r²SCAN": 4.32}, "doubts_on_the_cross_section": "In HSE06 the capture releases over three times its relaxation energy, where one vibration gives far too little, and other routes usually take over. An attractive centre often captures much faster through its hydrogen-like states.", "direct_multiphonon_cross_section_at_300_K_cm²": {"HSE06": "under 1e-24", "DD-r²SCAN": "under 1e-24", "HISS": "under 1e-24", "r²SCAN": "under 1e-24"}, "in_HSE06": {"coupling_eV_per_u½Å": 0.015, "coupling_taken_at": "C_O–C_O(-1)", "Sommerfeld_factor_at_300_K": 30.0}}, "agreement_between_methods": {"the_level_lies": {"in the gap's upper half": "HSE06, DD-r²SCAN, HISS and r²SCAN"}, "the_lower_barrier_on_the_curves_is": {"the electron's": "HSE06, DD-r²SCAN, HISS and r²SCAN"}, "the_electron's_capture_is": {"inverted": "HSE06, DD-r²SCAN, HISS and r²SCAN"}, "the_hole's_capture_is": {"inverted": "HSE06, DD-r²SCAN, HISS and r²SCAN"}, "range_of_λ_among_the_hybrids_as_percent_of_its_mean": 7}, "atoms_in_HSE06": {"orbital_that_takes_the_carrier": "By Löwdin's projections at x = 0.5 and one k-point, which can make like atoms differ, it has 29% on C2 (mostly p), 16% on C1 (mostly p), 14% on Hf3 (mostly d), 9% on Hf5 (mostly d) and 7% on Hf4 (mostly d), and 2% on the half of the atoms that is furthest from the defect.", "bonds_and_near_distances_that_change_most_Å_from_-1_to_-2": ["O4–Hf3 2.346 → 2.591", "Hf5–C2 2.918 → 2.711", "O5–Hf3 2.501 → 2.698", "Hf3–C2 2.228 → 2.094", "Hf4–C1 2.341 → 2.229", "Hf5–C1 2.347 → 2.242"], "columns": "atom | place at x = 0, in Å from the defect's middle | move to x = 1, in Å | moments at x = 0 and 1, in μB | Bader charges likewise", "nearest_atoms": ["C1 | 0.61 0.24 0.33 | 0.10 0.01 0.05 | 0.17 0.00 | -1.40 -1.53", "C2 | -0.61 -0.24 -0.33 | 0.10 -0.07 -0.04 | 0.31 0.00 | -1.21 -1.45", "Hf1 | -0.49 -0.91 1.73 | 0.03 0.03 -0.01 | 0.05 0.00 | 2.52 2.49", "Hf2 | 0.07 1.52 -1.34 | -0.02 -0.01 0.05 | 0.04 0.00 | 2.57 2.55", "Hf3 | -2.61 -1.17 -0.63 | 0.17 0.08 -0.01 | 0.10 0.00 | 2.65 2.53", "Hf4 | 1.70 1.70 1.81 | -0.01 -0.02 -0.01 | 0.07 0.00 | 2.70 2.66", "Hf5 | 2.11 -1.24 -0.71 | -0.08 0.03 0.02 | 0.09 0.00 | 2.70 2.65", "O1 | 0.68 2.92 0.19 | -0.01 0.03 0.00 | 0.01 0.00 | -1.41 -1.41", "O2 | 0.69 -2.54 0.32 | 0.01 -0.04 0.01 | 0.01 0.00 | -1.40 -1.40", "O3 | 1.65 0.24 -2.25 | 0.00 0.01 -0.01 | 0.00 0.00 | -1.42 -1.42", "O4 | -4.42 -2.36 0.26 | -0.05 -0.03 0.03 | 0.00 0.00 | -1.41 -1.41", "O5 | -3.99 -2.32 -2.37 | -0.04 -0.04 -0.04 | 0.00 0.00 | -1.40 -1.40"]}, "curves_in_HSE06": {"columns": "x | Q in u½Å | the cell's energy in eV above its own minimum, of C_O–C_O(-1) | of C_O–C_O(-2). Brackets mark a point that the curve leaves out, as one charge's electrons are changing their state there or before it, and a dash one that wasn't obtained.", "points": ["-1.89 | -6.19 | 2.623 | –", "-1.42 | -4.66 | 1.421 | (3.219)", "-0.95 | -3.12 | 0.612 | 2.156", "-0.47 | -1.52 | 0.142 | 1.251", "0.00 | 0.00 | 0.000 | 0.600", "0.25 | 0.82 | 0.040 | 0.344", "0.50 | 1.64 | 0.162 | 0.156", "0.75 | 2.46 | 0.365 | 0.040", "1.00 | 3.28 | 0.653 | 0.000", "1.47 | 4.82 | 1.433 | 0.151", "1.93 | 6.33 | 2.523 | 0.617", "2.38 | 7.81 | 3.927 | 1.418", "2.84 | 9.30 | 5.710 | 2.620"]}, "host_crystal": {"primitive_cell_Å": ["5.1136 0.0000 -0.0068", "0.0000 5.1816 0.0000", "-0.8647 0.0000 5.2237"], "supercell_matrix": [[-1, 2, -1], [1, 2, 1], [2, -1, -1]], "nearest_image_Å": 12.4, "means_over_directions_in_r²SCAN": {"optical_permittivity": 4.55, "static_permittivity": 17.6, "mean_longitudinal_optical_phonon_meV": 83}, "masses_of_one_band_and_valley_in_HSE06": {"electron": {"density_of_states": 1.6, "harmonic_mean": 1.3}, "hole": {"density_of_states": 3.1, "harmonic_mean": 2.7}}}, "run_times": ["HSE06 relaxation and search for lower electronic states in our DFT code, 3 runs (144 atoms): 30 to 38 s each on one H100.", "HSE06 in our DFT code: both charges' relaxations, the points of both curves, and the searches for lower electronic states (144 atoms): 229 s on one H100.", "HSE06 relaxation of the perfect supercell, and band edges in the primitive cell, in our DFT code (144 atoms): 19 s on one H200.", "HSE06 electron–phonon couplings with the band edges in our DFT code (144 atoms): 154 s on one H100.", "DD-r²SCAN in our DFT code: both charges' relaxations, the points of both curves, and the searches for lower electronic states (144 atoms): 283 s on one H100.", "DD-r²SCAN relaxation of the perfect supercell, and band edges in the primitive cell, in our DFT code (144 atoms): 17 s on one H200.", "HISS in our DFT code: both charges' relaxations, the points of both curves, and the searches for lower electronic states (144 atoms): 316 s on one H100.", "HISS relaxation of the perfect supercell, and band edges in the primitive cell, in our DFT code (144 atoms): 49 s on one H200.", "r²SCAN in our DFT code: both charges' relaxations, the points of both curves, and the searches for lower electronic states (144 atoms): 1,295 s on 32 vCPUs (Intel Xeon 6975P-C).", "r²SCAN relaxation of the perfect supercell, and band edges in the primitive cell, in our DFT code (144 atoms): 20 s on 32 vCPUs (AMD EPYC)."]}